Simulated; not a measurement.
{"formula": "BP", "space_group": "F-43m", "property": "point defect", "of": {"defect": "Ge on B's site"}, "method": {"name": "r²SCAN supercell at one k-point, searched from several starting structures in PBEsol, corrected for its size, and set against HSE06's band edges, with the energies of the states that are stable or nearly so from a larger supercell of 128 atoms", "program": "VASP 6.6.1, with our DFT code for the band edges and the permittivity, and pydefect 0.10.1 for the correction", "known_error": "Twenty donors' levels were 0.15 eV from measured ones on average, but the seven deeper than 0.1 eV were 0.4 off and the worst 1.4; formation energies were 0.5 eV off for Schottky and Frenkel pairs, nearly all in halides, and a like calculation of neutral oxygen vacancies was 0.8 eV off; those tests had no larger supercell."}, "notes": ["Charges from +1 to −1 were calculated, in a supercell of 54 atoms whose images lie 9.6 Å apart. There, at one mean-value k-point, away from Γ, VASP relaxed eight defect structures with PBEsol, and then, with r²SCAN, the best at each charge that the defect held. A relaxation stops, often at its first step in the second functional, once it is predicted to gain under 4 meV more in the first or 8 meV in the second, and that gain is counted. One that runs out of steps may have up to 50 meV left. The size correction (after Kumagai and Oba) uses a static permittivity of 8.8.", "A DX centre isn't ruled out, since the search has missed that deep state of charge −1 in other such donors. Only the nearest neighbours are listed, so longer bonds may be left out.", "The remaining notes are on the crystal's structure and ground state.", "The gap in r²SCAN is typically 20 to 30% too narrow, by our tests."], "caution": "Some of these results are doubtful; see the notes after them.", "values": {"host_band_gap_eV": 1.96, "stable_charges": [1, 0], "further_charges_may_be_stable": true, "transition_levels": [{"charges": "+1/0", "above_valence_band_eV": 1.91, "below_conduction_band_eV": 0.05, "kind": "shallow donor"}], "formation_energy_with_fermi_level_at_valence_band_top_eV": {"+1": 0.86, "0": 2.77}, "formation_energy_with_fermi_level_in_mid_gap_eV": 1.84, "growth_for_these_energies": {"favours_the_defect": "most", "chemical_potentials_from_elements_at_0_K_eV": {"Ge": -0.05, "B": -0.97}, "in_equilibrium_with": ["solid GeP from the Materials Project"]}}, "structure": {"cell": {"a": 4.537}, "sites": [["B", "4a", 0, 0, 0], ["P", "4c", 0.25, 0.25, 0.25]], "relaxed_in": "r²SCAN", "starting_structure": "a measured one from the Crystallography Open Database"}, "ground_state": {"method": "r²SCAN", "program": "our DFT code", "energy_above_hull_meV_per_atom": 0, "magnetic_order": "none"}, "notes_on_the_results": {"notes": ["Aligned by the mean electrostatic potential, HSE06's valence-band top lies 0.39 eV below r²SCAN's, and its conduction-band bottom 0.13 eV above r²SCAN's, whose gap is 1.44 eV with the supercell's settings. Unless it is said below, a deep level stays put while those edges move, so its depth changes by that edge's shift.", "With r²SCAN, VASP also relaxed the states that are stable or nearly so in a larger supercell, of 128 atoms whose images lie 12.8 Å apart, and corrected them likewise. That changed their energies by −0.11 eV at +1 and −0.19 eV at 0. The results include those changes, while the structures and any other state's energy are the first cell's. Counting from the valence-band top, the first cell alone gave (+1/0) shallow, about 0.055 eV from the conduction-band bottom by a hydrogen-like model. A still larger cell might move the formation energy by up to as much again, either way.", "The level (+1/0) is shallow: no deeper state of its electron was found by a search that began in PBEsol, and a hydrogen-like model with a calculated band mass of 0.31 free-electron masses binds it by roughly 0.055 eV.", "At a charge of +1, it has 4 P at 2.19 Å, where B had 4 P at 1.96 Å.", "With the Fermi level at the valence-band top, the formation energy is 5.56 eV at a charge of −1. By these runs that charge is never stable, and in a larger cell the defect may not keep it."]}, "run_times": {"this_property": ["Our DFT code, r²SCAN single point (2 atoms, 7×7×7 k-mesh): 2 s on 4 vCPUs (AMD EPYC).", "Our DFT code, HSE06 single point with band energies (2 atoms, 9×9×9 k-mesh, bands at 3 k-points): 10 s on 16 vCPUs (AMD EPYC).", "Our DFT code, r²SCAN single point with band energies (2 atoms, 9×9×9 k-mesh, bands at 4 k-points): 2 s on 4 vCPUs (AMD EPYC).", "Our DFT code, r²SCAN DFPT Γ-point phonons, permittivity and Born charges with their ground state (2 atoms, 7×7×7 k-mesh, 7×7×7 k-mesh for the density and further k-points of its own for the field's response): 4 s on 4 vCPUs (AMD EPYC).", "pydefect, finite-size charge corrections, 9 runs: 2 to 3 s each on 4 vCPUs (AMD EPYC), summing to 19 s.", "Its runs, timed or not, include those on the perfect crystal, and any on an element, but not those behind its hull of competing phases."]}}